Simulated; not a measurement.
{"formula": "Zr4InC2", "space_group": "R-3m", "property": "relaxed structure and formation energy", "method": {"name": "r²SCAN", "program": "dft", "known_error": "On alloys and other crystals with few anions or none in our tests, it missed measured formation enthalpies by 0.05 eV per atom and volumes by 1.5% on average. Its competing phases and elements may have used any of our builds. Put on one zero, their energies agreed within 0.13 meV per atom in nine of ten, but about one magnetic run in fifty ended in another state."}, "notes": ["A learned potential took the relaxation's first steps, and DFT finished it. No distortion of lower symmetry was looked for, except any that an order of spins or orbitals brings, so the crystal may be unstable against one.", "The hull is built from a list of measured and predicted phases of these elements, in the same method. Most of those were relaxed by a learned potential and then loosely by DFT, which in a few left the potential's cell as it was.", "In our tests the cohesive energies of 22 transition metals missed by 0.4 eV per atom on average, and a compound carries its elements' errors in proportion.", "The states at the Fermi level are averaged over about 0.1 eV.", "A label such as Zr1 counts that element's sites, in the structure's order.", "The formation energy is relative to ω-Zr (lower in r²SCAN than its usual form), tetragonal In and graphite.", "Our list of phases has no other structure of this formula, so none was compared."], "values": {"formation_energy_eV_per_atom": -0.761, "energy_above_hull_meV_per_atom": 37, "cohesive_energy_eV_per_atom": 6.53, "band_gap_eV": 0.0, "states_at_fermi_level_per_eV_per_atom": 0.31, "unenhanced_sommerfeld_coefficient_mJ_per_K2_per_mol_of_atoms": 0.74, "density_g_per_cm3": 6.66, "volume_Å3_per_atom": 17.94, "magnetic_order": "none", "dimensions_of_bonding": 3, "is_polar": false, "nearest_neighbours_Å": {"Zr–C": 2.28, "Zr–In": 3.19}, "neighbours": {"Zr1": "3 C at 2.32 Å and 12 Zr (3 at 3.17, 6 at 3.35 and 3 at 3.46 Å)", "Zr2": "3 C at 2.28 Å, 9 Zr (3 at 3.17 and 6 at 3.35 Å) and 3 In at 3.19 Å", "In": "6 Zr at 3.19 Å and 6 In at 3.35 Å [cuboctahedron]", "C": "6 Zr (3 at 2.28 and 3 at 2.32 Å) [CZr₆ octahedron, angles 87 to 94°]"}, "lowest_mixture_of_other_formulas": [{"formula": "Zr3C2", "space_group": "Fddd", "share_of_atoms": 0.357, "formation_energy_eV_per_atom": -0.885, "structure_is_from": "OQMD"}, {"formula": "Zr3InC", "space_group": "Cmcm", "share_of_atoms": 0.357, "formation_energy_eV_per_atom": -0.683, "structure_is_from": "Alexandria"}, {"formula": "Zr2InC", "space_group": "P6_3/mmc", "share_of_atoms": 0.286, "formation_energy_eV_per_atom": -0.832, "structure_is_from": "the Materials Project"}], "energy_above_that_mixture_meV_per_atom": 37}, "structure": {"cell": {"a": 3.345, "c": 38.879}, "sites": [["Zr", "6c", 0, 0, 0.1298], ["Zr", "6c", 0, 0, 0.2682], ["In", "3a", 0, 0, 0], ["C", "6c", 0, 0, 0.4299]], "relaxed_in": "r²SCAN", "before_relaxation": {"source": "a calculated one from the Alexandria database", "space_group": "R-3m", "cell": {"a": 3.356, "c": 39.031}, "sites": [["Zr", "6c", 0, 0, 0.1299], ["Zr", "6c", 0, 0, 0.2679], ["In", "3a", 0, 0, 0], ["C", "6c", 0, 0, 0.4303]]}}, "notes_on_the_results": {"notes": ["Through its 3 C, each Zr shares edges with 3 Zr, and corners with 9 Zr (Zr–C–Zr 92 to 179°). That count leaves out In.", "No lower state came from starting with parallel or opposed spins."]}, "run_times": {"relaxation_and_ground_state": ["The learned potential PET-MAD, first guess at the structure, which DFT may not use (7 atoms): 11 s on 4 vCPUs (AMD EPYC).", "r²SCAN single point, 11 runs: from 6 s (7 atoms, 289 k-points, light settings) to 23 s (7 atoms, 289 k-points, spin-polarised, light settings) on 4 vCPUs (AMD EPYC), summing to 2.1 min.", "r²SCAN single point, 2 runs (14 atoms, spin-polarised, light settings): 14 s (200 k-points) and 17 s (196 k-points) on 16 vCPUs (AMD EPYC).", "r²SCAN relaxation (7 atoms, 361 k-points, 5 steps): 15 s on 4 vCPUs (AMD EPYC).", "r²SCAN single point with band energies (7 atoms, 361 k-points, bands at 165 k-points): 15 s on 4 vCPUs (AMD EPYC).", "Together these used 19 vCPU-minutes."]}}